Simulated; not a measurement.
{"formula": "Ca2NpPuP4", "space_group": "P2/m", "property": "band gap", "method": {"name": "HSE06, without phonons or spin–orbit coupling", "program": "dft", "known_error": "In our tests HSE06 closed several narrow gaps, of up to 0.3 eV, and an optical one of 0.75 eV. A zero can also be false where the real crystal has a lower symmetry."}, "notes": ["The run keeps the crystal's symmetry, so it could miss a gap that needs orbitals or charges to order.", "The remaining notes are on the crystal's structure and ground state.", "A partly filled 5f shell has several states in r²SCAN, and a calculation can end in one that is up to 0.1 eV per atom above the lowest, with another gap and another ranking of the magnetic orders. In our tests, r²SCAN's volumes for metals with moments on uranium, plutonium or americium ran from 6% too small to 15% too large.", "The ground state's moments on neptunium and plutonium are the spins alone, without the orbital moments that spin–orbit coupling brings. The real moments on neptunium and plutonium, and their order, may be quite different, and in many such metals they vanish.", "DFT can miss strong correlation in the 5f bands of neptunium and plutonium, so the real states at the Fermi level may be quite different.", "The ground state's two gaps alone don't show whether spin–orbit coupling has inverted the bands.", "r²SCAN can give a metal moments that are too large, or that the real one lacks, and can choose the wrong order."], "structure": {"cell": {"a": 7.074, "b": 4.078, "c": 7.051, "beta": 109.33}, "sites": [["Ca", "1a", 0, 0, 0], ["Ca", "1f", 0, 0.5, 0.5], ["Np", "1e", 0.5, 0.5, 0], ["Pu", "1g", 0.5, 0, 0.5], ["P", "2m", 0.2701, 0, 0.7562], ["P", "2n", 0.2715, 0.5, 0.2563]], "relaxed_in": "r²SCAN", "starting_structure": "a calculated one from the Alexandria database"}, "values": {"band_gap_eV": 0.0}, "ground_state": {"method": "r²SCAN", "program": "dft", "energy_above_hull_meV_per_atom": 9, "band_gap_eV": 0.0, "band_gap_with_spin_orbit_eV": 0.14, "magnetic_order": "antiferromagnetic"}, "run_times": {"this_property": ["HSE06 single point with band energies (16 atoms, 40 k-points, bands at 7 k-points, spin-polarised): 75 min on 32 vCPUs (Intel Xeon).", "PBEsol+U single point, 3 runs (16 atoms, 6 k-points, spin-polarised): 26 s to 2.5 min each on 4 vCPUs (Intel Xeon), summing to 3.4 min.", "PBEsol+U search for the lowest filling of the orbitals (16 atoms, 6 k-points, spin-polarised, light settings): 4.1 min on 4 vCPUs (Intel Xeon).", "HSE06 single point with band energies, with its SCF unconverged, 6 runs (16 atoms, 40 k-points, bands at 7 k-points, spin-polarised): 2.6 to 9.3 min each on 32 vCPUs (Intel Xeon), summing to 30 min.", "Together these used 57 vCPU-hours."]}}